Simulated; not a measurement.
{"formula": "Y2Se2S", "space_group": "C2/m", "property": "spin–orbit splittings at the band edges", "method": {"name": "r²SCAN with spin–orbit coupling", "program": "dft", "known_error": "In our tests on 11 semiconductors with no atom heavier than tellurium, r²SCAN's split-off energies were typically 5% under the measured ones (in Carrier and Wei, arXiv:cond-mat/0403409), while its gaps are usually too narrow, and its spin splittings have had only one test against measurement (Sakano et al., arXiv:1205.3005)."}, "notes": ["The bands, and so the gap, were made self-consistent with spin–orbit coupling, with no atom moved.", "The crystal has an inversion, which with time reversal keeps every level twofold, so no band's spins are split.", "Coordinates of k are in the reciprocal axes of the conventional cell.", "The remaining notes are on the crystal's structure and ground state.", "The gap in r²SCAN+rVV10 is typically 20 to 30% too narrow, by our tests."], "structure": {"cell": {"a": 12.86, "b": 5.709, "c": 8.277, "beta": 112.2}, "sites": [["Y", "4i", 0.0141, 0, 0.2811], ["Y", "4i", 0.3268, 0, 0.9033], ["Se", "4i", 0.1648, 0, 0.0754], ["Se", "4i", 0.4904, 0, 0.7583], ["S", "4i", 0.1523, 0, 0.6073]], "relaxed_in": "r²SCAN+rVV10", "starting_structure": "a calculated one from the Alexandria database"}, "values": {"r²SCAN_gap_without_the_coupling_eV": 1.8, "r²SCAN_gap_with_the_coupling_eV": 1.73, "valence_top_at": "Γ", "conduction_bottom_at": "zone-boundary point k = (1, 0, 0)", "valence_spin_splitting_meV": 0, "valence_spin_splitting_coefficient_α_eV_Å": 0, "conduction_spin_splitting_meV": 0, "conduction_spin_splitting_coefficient_α_eV_Å": 0}, "ground_state": {"method": "r²SCAN+rVV10", "program": "dft", "energy_above_hull_meV_per_atom": 73, "magnetic_order": "none"}, "notes_on_the_results": {"notes": ["Without the coupling, neither edge is a threefold level that lies clear of the other bands, so no split-off energy is given.", "The remaining notes are on the crystal's structure and ground state.", "The crystal lies 73 meV per atom above another structure of this formula, one built by analogy with a form of Sm₂Se₂S, in space group Cmcm."]}, "run_times": {"this_property": ["r²SCAN single point, 2 runs (10 atoms): 6 s (36 k-points) and 26 s (180 k-points) on 4 vCPUs.", "r²SCAN single point with band energies (10 atoms, 36 k-points, bands at 86 k-points): 12 s on 16 vCPUs (AMD EPYC).", "r²SCAN single point with band energies (10 atoms, 36 k-points, bands at 33 k-points): 18 s on 4 vCPUs (Intel Xeon).", "r²SCAN+SOC single point with band energies (10 atoms, 36 k-points, with a search for the band edges over many further k-points): 12 s on 16 vCPUs (AMD EPYC).", "Together these used 9.7 vCPU-minutes."]}}